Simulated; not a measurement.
{"formula": "LaCoGa2", "space_group": "Cmcm", "property": "plasma frequency and Fermi velocity", "method": {"name": "r²SCAN", "program": "The DFT code and BoltzTraP2 26.3.1", "known_error": "In our tests on 28 metals, its plasma frequencies missed the measured ones by 13% in the median and were mostly too high, most of all in the magnets Fe and FeSn, at 1.7 and 2.6 times the measured."}, "notes": ["BoltzTraP2 interpolated the bands from 2870 irreducible k-points. The sums over the Fermi surface are at 300 K, without spin–orbit coupling. The plasma frequency is Drude's, unscreened. All electrons are taken to have one mean free path λ, which isn't calculated. Correlations that make electrons heavier are left out.", "The remaining notes are on the crystal's structure and ground state.", "r²SCAN puts the magnetic metals Cr, Fe and Co too low in energy beside many of their compounds, so one that has been made can seem unstable, most of all where that element is among its competing phases."], "caution": "The crystal's structure or ground state is in some doubt; see the notes after the results.", "values": {"plasma_frequency_eV": 3.64, "rms_fermi_velocity_1e5_m_per_s": 4.17, "resistivity_times_mean_free_path_1e-16_ohm_m2": 16.5, "lowest_plasma_frequency_eV": 3.55, "highest_plasma_frequency_eV": 3.7, "resistivity_times_mean_free_path_along_best_axis_1e-16_ohm_m2": 15.3, "resistivity_times_mean_free_path_along_worst_axis_1e-16_ohm_m2": 17.4}, "structure": {"cell": {"a": 4.108, "b": 10.245, "c": 7.106}, "sites": [["La", "4c", 0, 0.0488, 0.25], ["Co", "4c", 0, 0.7951, 0.25], ["Ga", "8f", 0, 0.329, 0.0545]], "relaxed_in": "r²SCAN", "starting_structure": "a guess, made by putting other elements into a known structure and scaling its cell"}, "ground_state": {"method": "r²SCAN", "program": "dft", "energy_above_hull_meV_per_atom": 162, "magnetic_order": "none"}, "notes_on_the_results": {"notes": ["The plasma frequency is 3.70 eV along b, 3.67 along c and 3.55 along a, with a root mean square of 3.64. On their own k-mesh, these sums have 0.54 states per eV and atom at the Fermi level.", "The resistivity times λ is 15.3 × 10⁻¹⁶ Ω m² along b, 17.0 along c and 17.4 along a, with a harmonic mean of 16.5.", "The remaining notes are on the crystal's structure and ground state.", "The crystal's relaxation began in space group P2_1/m with 8 atoms in the primitive cell, and ended within 0.03 Å of the higher symmetry of space group Cmcm.", "Another structure of this formula, one built by analogy with a form of SmCoGa₂, in space group Cmmm, lies 61 meV per atom below the crystal."]}, "run_times": {"this_property": ["r²SCAN single point with band energies, 8 runs (8 atoms, 280 k-points): from 8 s (bands at 320 k-points) to 48 s (bands at 1,435 k-points) on 16 vCPUs, summing to 3.5 min.", "BoltzTraP2, band interpolation and Boltzmann transport, 4 runs (8 atoms, 5 bands): from 3 s (160 irreducible k-points) to 45 s (2,870 irreducible k-points) on 4 vCPUs (AMD EPYC), summing to 59 s.", "Together these used 59 vCPU-minutes."]}}